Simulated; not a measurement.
{"formula": "Y2Ru2Zn", "space_group": "Immm", "property": "a calculation that gave no result", "of": {"calculation": "magnetocrystalline anisotropy", "settings": {"functional": "r2SCAN", "self-consistent": false}}, "method": {"name": "magnetocrystalline anisotropy, for the crystal as relaxed in r²SCAN", "program": "dft"}, "caution": "The crystal's structure or ground state is in some doubt; see the notes after the results.", "structure": {"cell": {"a": 4.318, "b": 5.487, "c": 8.404}, "sites": [["Y", "4i", 0, 0, 0.2962], ["Ru", "4g", 0, 0.2749, 0], ["Zn", "2b", 0, 0.5, 0.5]], "relaxed_in": "r²SCAN", "starting_structure": "a calculated one from the Open Quantum Materials Database"}, "ground_state": {"method": "r²SCAN", "program": "dft", "energy_above_hull_meV_per_atom": 8, "magnetic_order": "ferromagnetic", "kind_of_order_is_decided_in_this_method": false}, "notes_on_the_results": {"notes": ["The anisotropy is not settled, since the spins' response to spin–orbit coupling could not be solved.", "The remaining notes are on the crystal's structure and ground state.", "The magnetic order is undecided, since the lowest states are too close to rank with confidence. DFT often gives a metal weak moments that the real one lacks, so this one's may not be real."]}, "run_times": {"this_calculation": ["r²SCAN single point with force-theorem magnetic anisotropy, stopped by an error (5 atoms, 432 k-points, spin-polarised): 20 s on 16 vCPUs (AMD EPYC)."]}}